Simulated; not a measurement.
{"formula": "Ag3SnSb", "space_group": "P2_1/m", "property": "Bader charges", "method": {"name": "r²SCAN, with Bader's analysis of the density", "program": "our DFT code", "known_error": "In our tests on over 100 crystals, our DFT code's and VASP's mean charges of an element differed by 0.01 e in the median, and by about 0.3 e at most, in perchlorates, where our DFT code's match a calculation with all the electrons."}, "notes": ["A Bader charge is not an oxidation state: in a salt it's usually smaller, and in an alloy it also counts how the atoms share the space.", "Our own script averages the atoms' charges, and gives any maximum of the density on a bond between two like atoms of a non-metal or metalloid to those atoms.", "Electrons between the atoms, as in an electride, count as an atom's unless the density has a maximum there.", "The values leave out spin–orbit coupling."], "values": {"mean_charges_e": {"Ag": -0.09, "Sn": 0.22, "Sb": 0.04}, "mean_basin_volumes_Å3": {"Ag": 19.0, "Sn": 22.8, "Sb": 27.7}}, "structure": {"cell": {"a": 5.896, "b": 4.34, "c": 8.555, "beta": 100.59}, "sites": [["Ag", "2e", 0.0456, 0.25, 0.223], ["Ag", "2e", 0.1458, 0.25, 0.5827], ["Ag", "2e", 0.563, 0.25, 0.2386], ["Sn", "2e", 0.6628, 0.25, 0.6068], ["Sb", "2e", 0.2445, 0.25, 0.9427]], "relaxed_in": "r²SCAN", "starting_structure": "a calculated one from the Alexandria database"}, "ground_state": {"method": "r²SCAN", "program": "our DFT code", "energy_above_hull_meV_per_atom": 114, "magnetic_order": "none"}, "run_times": {"this_property": ["Our DFT code, r²SCAN single point with Bader charges (10 atoms, 420 k-points): 23 s on 16 vCPUs (Intel Xeon)."]}}